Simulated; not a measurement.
{"formula": "Ag3Mn3VSe8", "space_group": "R-3m", "property": "band gap", "method": {"name": "HSE06, without phonons or spin–orbit coupling", "program": "dft", "known_error": "In our tests HSE06 and r²SCAN disagreed on which magnets are half-metals, as on Co₂MnSi and Co₂FeSi, and we have no test of one spin's gap against measurement."}, "notes": ["HSE06 exaggerates a metal's splitting of the spins, and can make a half-metal of one that really has no such gap, or no moments.", "The calculation keeps the crystal's symmetry, so it could miss a gap that needs orbitals or charges to order, or atoms to pair.", "The remaining notes are on the crystal's structure and ground state.", "Without a U, r²SCAN can turn an insulating sulfide or selenide with moments into a metal, as r²SCAN did GaV₄S₈ in our tests, though most such metals had no gap in HSE06 either.", "r²SCAN can give a metal moments that are too large, or that the real one lacks, and can choose the wrong order."], "caution": "Some of these results are doubtful; see the notes after them.", "structure": {"cell": {"a": 7.414, "c": 19.765}, "sites": [["Ag", "9d", 0.5, 0, 0.5], ["Mn", "9e", 0.5, 0, 0], ["V", "3a", 0, 0, 0], ["Se", "6c", 0, 0, 0.2586], ["Se", "18h", 0.1647, 0.8353, 0.0727]], "relaxed_in": "r²SCAN", "starting_structure": "a calculated one from the Alexandria database"}, "values": {"band_gap_eV": 0.0, "gap_of_one_spin_eV": 2.2}, "ground_state": {"method": "r²SCAN", "program": "dft", "energy_above_hull_meV_per_atom": 23, "band_gap_eV": 0.0, "magnetic_order": "ferromagnetic"}, "notes_on_the_results": {"notes": ["It is a half-metal in HSE06: the minority spin has a gap of 2.20 eV, with the Fermi level about 0.2 eV above the gap's lower edge.", "HSE06's state is the lower of two that were found with the d or f orbitals filled differently, by 16 meV per atom.", "In r²SCAN it is a half-metal too.", "The remaining notes are on the crystal's structure and ground state.", "The V ions lie on a symmetry axis and, by a rough count from the net moment, may have their d level partly filled, and no run started from a Jahn–Teller distortion that alternates from ion to ion. So r²SCAN could have missed a gap that needs such a distortion, or an order of the orbitals or charges."]}, "run_times": {"this_property": ["HSE06 single point with band energies (15 atoms, 4×4×4 k-mesh, bands at 7 k-points, spin-polarised): 17 min on 16 vCPUs (AMD EPYC).", "PBEsol+U single point, 6 runs (15 atoms, 2×2×2 k-mesh, spin-polarised): 9 to 16 s each on 4 vCPUs (AMD EPYC), summing to 80 s.", "PBEsol+U search for the lowest filling of the orbitals (15 atoms, 2×2×2 k-mesh, spin-polarised, light settings): 5.2 min on 4 vCPUs (AMD EPYC).", "HSE06 single point with band energies (15 atoms, 4×4×4 k-mesh, bands at 7 k-points, spin-polarised): 1.8 min on 32 vCPUs (AMD EPYC).", "Together these used 5.9 vCPU-hours."]}}